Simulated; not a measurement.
{"formula": "MoFe3Pt4", "space_group": "Pmma", "property": "relaxed structure and formation energy", "method": {"name": "r²SCAN", "program": "dft", "known_error": "On magnetic metals in our tests, it missed measured formation enthalpies by 0.08 eV per atom and volumes by 2% on average. Its competing phases and elements may have used any of our builds. Put on one zero, their energies agreed within 0.13 meV per atom in nine of ten, but about one magnetic run in fifty ended in another state."}, "notes": ["A learned potential took the relaxation's first steps, and DFT finished it. No distortion of lower symmetry was looked for, except any that an order of spins or orbitals brings, so the crystal may be unstable against one.", "The values with spin–orbit coupling rest on a further run, with no atom moved and the spins started along c. All the others leave it out.", "The hull is built from a list of measured and predicted phases of these elements, in the same method. Most of those were relaxed by a learned potential and then loosely by DFT, which in a few left the potential's cell as it was.", "In our tests the cohesive energies of 22 transition metals missed by 0.4 eV per atom on average, and a compound carries its elements' errors in proportion.", "The states at the Fermi level are averaged over about 0.1 eV.", "A label such as Fe1 counts that element's sites, in the structure's order.", "The formation energy is relative to bcc Mo, ferromagnetic bcc Fe and fcc Pt.", "Our list of phases has no other structure of this formula, so none was compared.", "r²SCAN puts the magnetic metals Cr, Fe and Co too low in energy beside many of their compounds, so one that has been made can seem unstable, most of all where that element is among its competing phases. In our tests, the formation energies of CoSb, Co₂P, Zr₂Co, HfCo₂, FeGe, FeSi and Cr₃Si lay about 0.1 to 0.2 eV per atom above measured ones, but those of Pt's alloys with Cr or Fe (CrPt₃, FePt, FePt₃ and Fe₃Pt) lay about as far below.", "r²SCAN can give a metal moments that are too large, or that the real one lacks, and can choose the wrong order."], "structure": {"cell": {"a": 8.924, "b": 5.422, "c": 4.716}, "sites": [["Mo", "2a", 0, 0, 0], ["Fe", "2b", 0, 0.5, 0], ["Fe", "2e", 0.25, 0, 0.3359], ["Fe", "2f", 0.25, 0.5, 0.3424], ["Pt", "4h", 0, 0.2522, 0.5], ["Pt", "4k", 0.25, 0.2522, 0.85]], "relaxed_in": "r²SCAN", "before_relaxation": {"source": "a calculated one from the Alexandria database", "space_group": "Pmma", "cell": {"a": 8.899, "b": 5.446, "c": 4.756}, "sites": [["Mo", "2a", 0, 0, 0], ["Fe", "2b", 0, 0.5, 0], ["Fe", "2e", 0.25, 0, 0.3292], ["Fe", "2f", 0.25, 0.5, 0.332], ["Pt", "4h", 0, 0.2517, 0.5], ["Pt", "4k", 0.25, 0.2528, 0.8438]]}}, "values": {"formation_energy_eV_per_atom": -0.295, "energy_above_hull_meV_per_atom": 48, "cohesive_energy_eV_per_atom": 5.59, "band_gap_eV": 0.0, "states_at_fermi_level_per_eV_per_atom": 0.48, "unenhanced_sommerfeld_coefficient_mJ_per_K2_per_mol_of_atoms": 1.13, "density_g_per_cm3": 15.19, "volume_Å3_per_atom": 14.26, "magnetic_order": "ferrimagnetic", "kind_of_order_is_decided_in_this_method": true, "net_moment_μB_per_formula_unit": 9.48, "formation_energy_with_spin_orbit_eV_per_atom": -0.285, "band_gap_with_spin_orbit_eV": 0.0, "states_at_fermi_level_with_spin_orbit_per_eV_per_atom": 0.48, "dimensions_of_bonding": 3, "is_polar": false, "nearest_neighbours_Å": {"Fe–Pt": 2.67, "Pt–Pt": 2.69, "Mo–Pt": 2.71}, "neighbours": {"Mo": "8 Pt (4 at 2.71 and 4 at 2.73 Å) and 4 Fe (2 at 2.71 and 2 at 2.74 Å) [cuboctahedron]", "Fe1": "8 Pt (4 at 2.70 and 4 at 2.71 Å), 2 Mo at 2.71 Å and 2 Fe at 2.75 Å [cuboctahedron]", "Fe2": "8 Pt (2 at 2.67, 4 at 2.73 and 2 at 2.78 Å), 2 Fe at 2.71 Å and 2 Mo at 2.74 Å [anticuboctahedron]", "Fe3": "8 Pt (2 at 2.68, 4 at 2.71 and 2 at 2.75 Å) and 4 Fe (2 at 2.71 and 2 at 2.75 Å) [anticuboctahedron]", "Pt1": "4 Pt (1 at 2.69, 1 at 2.74 and 2 at 2.78 Å), 6 Fe (4 at 2.71 and 2 at 2.73 Å) and 2 Mo at 2.73 Å [cuboctahedron]", "Pt2": "6 Fe at 2.67 to 2.78 Å, 4 Pt (1 at 2.69, 1 at 2.74 and 2 at 2.78 Å) and 2 Mo at 2.71 Å [anticuboctahedron]"}, "lowest_mixture_of_other_formulas": [{"formula": "FePt", "space_group": "P4/mmm", "share_of_atoms": 0.75, "formation_energy_eV_per_atom": -0.341, "structure_is_from": "the Materials Project"}, {"formula": "MoPt", "space_group": "Pmma", "share_of_atoms": 0.25, "formation_energy_eV_per_atom": -0.348, "structure_is_from": "the Materials Project"}], "energy_above_that_mixture_meV_per_atom": 48}, "run_times": {"relaxation_and_ground_state": ["The learned potential PET-OMat, first guess at the structure, which DFT may not use (16 atoms): 9 s on 4 vCPUs (AMD EPYC).", "r²SCAN single point (16 atoms, 48 k-points, spin-polarised): 75 s on 4 vCPUs (Intel Xeon).", "r²SCAN single point, 2 runs (spin-polarised, light settings): 24 s (16 atoms, 180 k-points) and 33 s (32 atoms, 90 k-points) on 16 vCPUs (AMD EPYC).", "r²SCAN relaxation, 4 runs (spin-polarised): from 17 s (16 atoms, 180 k-points, 5 steps) to 2.0 min (32 atoms, 96 k-points, 6 steps) on 16 vCPUs, summing to 3.7 min.", "r²SCAN single point (16 atoms, 180 k-points, light settings): 28 s on 4 vCPUs (Intel Xeon).", "r²SCAN single point, 28 runs (spin-polarised): from 8 s (16 atoms, 180 k-points, light settings) to 2.5 min (32 atoms, 108 k-points, light settings) on 16 vCPUs, summing to 22 min.", "r²SCAN single point with band energies (16 atoms, 384 k-points, bands at 195 k-points, spin-polarised): 37 s on 16 vCPUs (AMD EPYC).", "r²SCAN single point with density of states (16 atoms, 108 k-points, 864-point k-mesh for the density of states, spin-polarised): 20 s on 16 vCPUs (AMD EPYC).", "r²SCAN+SOC single point with density of states (16 atoms, 108 k-points, 864-point k-mesh for the density of states): 94 s on 16 vCPUs (Intel Xeon).", "Together these used 7.8 vCPU-hours."]}}